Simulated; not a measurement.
{"material": "amorphous SiO₂/largely crystalline HfO₂ with an oxide layer of 75% Al and 25% Ca", "family": "dipole layers between amorphous silica and largely crystalline hafnia", "design": {"dopant": "Ca", "codopant": "Al", "share": 75}, "added_cations_1e14_per_cm2": {"Al": 5.44, "Ca": 1.81}, "method": "Learned potentials made this structure. NEP89 quenched the two films, and PET-MAD relaxed them, and then, with every mass set to 25 u, melted the middle of the stack at 5000 K, held it at 3200 K for 4.5 ps, cooled it to 1400 K in 9 ps and then to 100 K, and relaxed it. r²SCAN at 500 eV (PAW, Γ point, dipole correction) then relaxed it for up to 12 steps, towards 0.12 eV/Å. Atoms tagged 0 stayed where the potentials put them, and those tagged 2 moved as one body. The undoped stacks' and crystalline oxides' values were calculated beforehand in the DFT code, with the same PAW files. A threshold shift is the vacuum step of a blank, which is the same stack with a layer of HfO₂, less this stack's.", "check_against_measurements": "This method missed its check: for six elements, differences between mean shifts were 0.32 V off, where 0.25 was allowed and predicting no change gives 0.44. That supports a large change's direction, and not its size. The other quantities are unchecked. Measured with Al alone, in other stacks: +40 mV for each 10¹⁴/cm² (Suarez-Segovia et al., IEEE Electron Device Letters), and +0.12 V for 0.56 nm of its oxide (Zheng et al., IEEE Transactions on Electron Devices, 2022). No measured shift was compared for Ca.", "limits": "There is no silicon channel, gate metal or fixed charge, and the layer was put at the interface by hand. The potentials have no explicit long-range electrostatics. PET-MAD's energies favour large dipoles more than r²SCAN's do, so it probably exaggerates differences between layers. The slab's free faces can set its gap. The melt's height is fixed by an assumed volume for each oxide, which the added thickness mostly repeats.", "note": "This is one small glass. Its step scatters from glass to glass by 0.6 to 1.2 V, depending on the layer, so only the mean of many is a prediction. A state's shares are as the DFT code divides it among the atoms, and another division would give other shares.", "zero_of_the_shifts": "The blank only adds HfO₂ to HfO₂, which should shift nothing, yet its vacuum step lies 0.26 ± 0.05 V from that of the stack with no layer, for an unknown cause. So the zero of these shifts is unsure by about that much, and those from the blank were mostly more negative than the measured ones. This layer's mean shift is negative from the blank and positive from the stack with no layer, so the calculation doesn't show which way it moves a threshold.", "threshold_shift_of_all_cells_V": {"mean": -0.211, "standard_error": 0.076, "cells": 126, "mean_from_the_stack_with_no_layer": 0.06}, "r2SCAN": {"vacuum_step_hafnia_less_silica_eV": -0.925, "slab_gap_eV": 4.122, "highest_filled_state_shares": {"Si": 0.0, "O": 0.95, "Hf": 0.05, "Al": 0.0, "Ca": 0.0}, "lowest_empty_state_shares": {"Si": 0.0, "O": 0.43, "Hf": 0.56, "Al": 0.01, "Ca": 0.0}, "threshold_shift_V": -0.315, "largest_force_left_eV_per_angstrom": 0.092, "dopants": {"Al": {"effective_coordination_number": 3.92, "oxygen_bond_angstrom": 1.76, "share_of_its_oxygens_on_Si": 0.43, "share_of_its_oxygens_on_Hf": 0.62}, "Ca": {"effective_coordination_number": 5.18, "oxygen_bond_angstrom": 2.318, "share_of_its_oxygens_on_Si": 0.36, "share_of_its_oxygens_on_Hf": 0.64}}, "Si_O_Si_bridges": 40, "oxygens_on_one_Si": 16, "O_O_bonds": 0}, "structure_from_the_learned_potentials": {"cell_angstrom": [10.5, 10.5, 28.0], "elements": "Si Si O O O O Si Si O Si Si Si O O Si O O O O O Si Si Si O Si Si O O Si Si O Si O O O O O Si Si O O O O O O O O O O O Si O Si O O O Si O O O Si O O O O O O O O Si Si O O O O O Hf Hf Hf O O O Hf O O O O O Hf O Hf O Hf O O O O Hf O O Hf O Hf Hf Hf O O Hf Hf O Hf O O O O O Hf O O O O O Hf Hf Hf O Hf O Hf O O O O O O Hf O O O O O Hf O Hf O Al Al O O Al O O O O Al O Ca Al Ca O O O Al", "tags": "1110111010001000001010101001111100010000111001100100101001011110011001011121111112121222212121211222122211121122221211122121211222111122222211211111111111111111111", "positions_angstrom": [[3.141, 0.984, 12.048], [8.052, 1.095, 9.003], [2.168, 5.862, 9.432], [2.651, 1.291, 7.032], [2.646, 0.567, 10.513], [9.456, 9.398, 11.957], [2.766, 8.854, 12.735], [8.625, 1.405, 5.922], [8.078, 6.705, 12.104], [2.862, 2.906, 6.962], [1.826, 6.92, 8.315], [10.411, 3.842, 5.873], [5.544, 6.477, 11.336], [6.499, 3.457, 7.196], [7.624, 4.631, 7.24], [4.256, 3.054, 6.041], [7.015, 5.874, 6.416], [8.949, 10.359, 5.5], [6.38, 8.714, 12.223], [7.37, 8.236, 5.374], [8.847, 0.374, 11.837], [3.783, 0.12, 7.069], [2.751, 4.392, 9.72], [3.461, 9.398, 6.038], [6.846, 7.464, 11.406], [7.291, 8.768, 8.58], [8.755, 1.414, 7.566], [4.883, 4.293, 13.003], [7.208, 0.393, 15.594], [7.812, 3.843, 10.077], [9.851, 1.322, 12.746], [3.277, 3.938, 13.287], [2.096, 7.242, 5.169], [6.136, 8.044, 7.69], [7.091, 1.838, 5.436], [2.94, 2.518, 12.537], [9.135, 4.276, 6.785], [0.604, 6.722, 5.656], [6.324, 7.329, 6.227], [3.176, 3.6, 8.421], [4.705, 0.732, 12.417], [0.267, 6.088, 11.51], [7.285, 2.43, 9.467], [7.843, 4.937, 8.803], [9.776, 2.42, 5.291], [7.391, 7.938, 9.94], [1.701, 8.447, 9.083], [1.421, 3.504, 6.456], [3.222, 7.095, 7.492], [7.358, 0.685, 12.478], [3.409, 7.758, 6.014], [8.639, 8.682, 7.621], [5.278, 4.92, 11.489], [4.869, 7.239, 5.505], [3.212, 8.714, 11.156], [10.0, 7.893, 5.391], [8.78, 8.806, 5.973], [1.53, 3.819, 10.604], [7.026, 10.352, 8.828], [9.102, 3.59, 10.999], [1.156, 4.827, 11.851], [2.601, 5.212, 12.524], [4.164, 4.427, 10.478], [5.224, 0.85, 6.845], [3.758, 9.966, 8.53], [0.563, 3.892, 13.043], [6.659, 4.129, 11.228], [0.204, 5.249, 5.036], [0.657, 6.54, 7.274], [2.783, 9.536, 9.782], [5.748, 2.313, 6.324], [9.022, 0.725, 10.25], [3.481, 3.654, 18.084], [6.207, 4.379, 17.224], [7.93, 2.494, 22.959], [8.975, 5.846, 18.689], [7.455, 6.098, 17.24], [5.043, 4.407, 18.898], [0.979, 7.413, 15.144], [0.518, 2.183, 15.074], [3.755, 8.846, 17.431], [2.68, 5.999, 22.952], [10.037, 7.623, 18.811], [10.371, 2.497, 22.902], [0.213, 5.37, 15.199], [7.932, 5.993, 22.954], [2.673, 9.498, 22.956], [10.325, 7.75, 20.945], [9.076, 7.746, 22.531], [3.003, 6.923, 15.576], [6.489, 9.494, 21.431], [1.011, 2.429, 19.265], [9.077, 0.743, 22.534], [8.333, 7.959, 17.572], [7.602, 4.24, 21.142], [5.756, 7.328, 16.886], [0.03, 0.288, 17.001], [3.823, 0.745, 22.532], [5.076, 0.744, 20.947], [7.605, 0.742, 21.146], [0.078, 0.388, 14.801], [5.076, 7.743, 20.945], [3.824, 7.747, 22.529], [3.826, 4.246, 22.533], [10.097, 0.735, 18.9], [9.031, 9.596, 19.259], [8.528, 3.675, 13.871], [1.24, 5.999, 21.426], [4.967, 7.71, 18.831], [0.872, 5.882, 19.243], [6.49, 5.993, 21.43], [7.604, 7.745, 21.144], [5.076, 4.244, 20.949], [10.327, 0.745, 20.946], [1.083, 9.551, 19.228], [10.372, 5.998, 22.899], [9.81, 7.56, 12.453], [6.267, 2.708, 19.184], [3.812, 6.132, 18.962], [2.354, 7.749, 21.137], [2.355, 0.748, 21.14], [7.33, 0.322, 17.246], [6.489, 2.491, 21.432], [7.31, 2.683, 17.472], [1.237, 9.498, 21.426], [8.961, 2.399, 18.709], [1.888, 9.76, 17.367], [10.368, 9.498, 22.901], [1.24, 2.497, 21.428], [2.678, 2.498, 22.957], [6.052, 9.976, 14.871], [6.247, 9.246, 19.27], [1.059, 3.801, 17.114], [9.755, 7.853, 14.377], [5.114, 9.494, 22.899], [9.077, 4.242, 22.529], [5.12, 2.494, 22.905], [5.122, 5.998, 22.905], [7.925, 9.494, 22.964], [2.354, 4.247, 21.142], [6.329, 6.143, 19.241], [10.157, 4.195, 18.669], [10.326, 4.243, 20.943], [4.451, 8.212, 15.628], [4.068, 8.707, 13.697], [8.962, 4.796, 15.141], [1.116, 3.799, 15.198], [8.651, 0.087, 14.981], [2.225, 10.432, 12.948], [2.175, 2.581, 17.899], [1.544, 7.876, 13.144], [2.832, 3.903, 14.824], [2.638, 1.024, 17.385], [6.786, 1.978, 15.552], [9.595, 3.089, 12.614], [7.831, 6.057, 15.364], [6.568, 2.734, 13.361], [7.624, 9.405, 18.256], [2.355, 5.704, 17.476], [0.791, 7.688, 17.211], [8.776, 4.091, 16.852], [1.51, 9.453, 15.367], [5.927, 10.122, 12.997]]}, "structure_after_r2SCAN": {"cell_angstrom": [10.5, 10.5, 28.0], "elements": "Si Si O O O O Si Si O Si Si Si O O Si O O O O O Si Si Si O Si Si O O Si Si O Si O O O O O Si Si O O O O O O O O O O O Si O Si O O O Si O O O Si O O O O O O O O Si Si O O O O O Hf Hf Hf O O O Hf O O O O O Hf O Hf O Hf O O O O Hf O O Hf O Hf Hf Hf O O Hf Hf O Hf O O O O O Hf O O O O O Hf Hf Hf O Hf O Hf O O O O O O Hf O O O O O Hf O Hf O Al Al O O Al O O O O Al O Ca Al Ca O O O Al", "tags": "1110111010001000001010101001111100010000111001100100101001011110011001011121111112121222212121211222122211121122221211122121211222111122222211211111111111111111111", "positions_angstrom": [[3.109, 0.956, 11.969], [8.044, 1.096, 8.987], [2.201, 5.88, 9.44], [2.651, 1.291, 7.032], [2.561, 0.554, 10.452], [9.4, 9.323, 11.844], [2.736, 8.83, 12.638], [8.625, 1.405, 5.922], [8.057, 6.622, 12.035], [2.862, 2.906, 6.962], [1.826, 6.92, 8.315], [10.411, 3.842, 5.873], [5.522, 6.452, 11.254], [6.499, 3.457, 7.196], [7.624, 4.631, 7.24], [4.256, 3.054, 6.041], [7.015, 5.874, 6.416], [8.949, 10.359, 5.5], [6.383, 8.64, 12.216], [7.37, 8.236, 5.374], [8.824, 0.31, 11.756], [3.783, 0.12, 7.069], [2.756, 4.396, 9.708], [3.461, 9.398, 6.038], [6.836, 7.415, 11.365], [7.291, 8.768, 8.58], [8.755, 1.414, 7.566], [4.881, 4.292, 12.969], [7.217, 0.308, 15.445], [7.811, 3.828, 10.053], [9.851, 1.233, 12.644], [3.28, 3.903, 13.23], [2.096, 7.242, 5.169], [6.136, 8.044, 7.69], [7.091, 1.838, 5.436], [2.964, 2.494, 12.458], [9.135, 4.276, 6.785], [0.604, 6.722, 5.656], [6.324, 7.329, 6.227], [3.176, 3.6, 8.421], [4.672, 0.668, 12.298], [0.228, 6.007, 11.458], [7.262, 2.421, 9.448], [7.843, 4.937, 8.803], [9.776, 2.42, 5.291], [7.398, 7.928, 9.924], [1.663, 8.457, 9.039], [1.421, 3.504, 6.456], [3.222, 7.095, 7.492], [7.328, 0.629, 12.363], [3.409, 7.758, 6.014], [8.639, 8.682, 7.621], [5.282, 4.899, 11.456], [4.869, 7.239, 5.505], [3.215, 8.707, 11.074], [10.0, 7.893, 5.391], [8.78, 8.806, 5.973], [1.523, 3.792, 10.545], [7.026, 10.352, 8.828], [9.116, 3.546, 10.933], [1.134, 4.769, 11.805], [2.569, 5.173, 12.488], [4.165, 4.379, 10.467], [5.224, 0.85, 6.845], [3.758, 9.966, 8.53], [0.57, 3.788, 12.97], [6.663, 4.11, 11.206], [0.204, 5.249, 5.036], [0.657, 6.54, 7.274], [2.749, 9.535, 9.734], [5.748, 2.313, 6.324], [9.042, 0.716, 10.191], [3.456, 3.537, 17.926], [6.195, 4.273, 17.041], [7.924, 2.379, 22.771], [8.969, 5.744, 18.514], [7.446, 5.997, 17.072], [5.03, 4.292, 18.712], [0.993, 7.316, 15.006], [0.529, 2.065, 14.928], [3.748, 8.726, 17.267], [2.674, 5.884, 22.764], [10.034, 7.519, 18.634], [10.365, 2.382, 22.713], [0.204, 5.277, 15.059], [7.926, 5.878, 22.766], [2.667, 9.383, 22.768], [10.319, 7.634, 20.757], [9.07, 7.631, 22.343], [3.016, 6.8, 15.401], [6.483, 9.379, 21.243], [1.01, 2.298, 19.076], [9.071, 0.628, 22.345], [8.344, 7.856, 17.384], [7.596, 4.126, 20.954], [5.758, 7.219, 16.714], [0.032, 0.168, 16.84], [3.817, 0.63, 22.344], [5.07, 0.629, 20.759], [7.599, 0.626, 20.957], [0.09, 0.27, 14.687], [5.07, 7.628, 20.756], [3.818, 7.632, 22.34], [3.82, 4.131, 22.345], [10.068, 0.634, 18.73], [9.021, 9.485, 19.091], [8.525, 3.569, 13.758], [1.234, 5.884, 21.237], [4.959, 7.595, 18.659], [0.868, 5.773, 19.059], [6.484, 5.878, 21.242], [7.598, 7.63, 20.955], [5.07, 4.129, 20.76], [10.321, 0.63, 20.758], [1.081, 9.447, 19.057], [10.366, 5.883, 22.71], [9.778, 7.503, 12.366], [6.256, 2.6, 19.006], [3.809, 6.02, 18.774], [2.348, 7.634, 20.949], [2.349, 0.633, 20.952], [7.364, 0.227, 17.089], [6.483, 2.376, 21.244], [7.306, 2.589, 17.309], [1.231, 9.383, 21.238], [8.945, 2.302, 18.556], [1.902, 9.663, 17.217], [10.362, 9.383, 22.713], [1.234, 2.382, 21.24], [2.672, 2.383, 22.769], [6.035, 9.908, 14.756], [6.249, 9.124, 19.076], [1.03, 3.678, 16.948], [9.759, 7.799, 14.276], [5.108, 9.379, 22.711], [9.071, 4.127, 22.341], [5.114, 2.379, 22.717], [5.116, 5.883, 22.716], [7.919, 9.379, 22.776], [2.348, 4.132, 20.954], [6.322, 6.028, 19.054], [10.147, 4.09, 18.5], [10.32, 4.128, 20.755], [4.447, 8.096, 15.48], [4.041, 8.675, 13.58], [8.956, 4.709, 14.999], [1.091, 3.69, 15.045], [8.647, -0.004, 14.813], [2.191, 10.404, 12.871], [2.16, 2.461, 17.707], [1.517, 7.837, 13.003], [2.823, 3.831, 14.758], [2.654, 0.921, 17.176], [6.788, 1.888, 15.393], [9.604, 2.988, 12.524], [7.817, 5.96, 15.192], [6.554, 2.678, 13.247], [7.629, 9.29, 18.076], [2.352, 5.574, 17.298], [0.801, 7.587, 17.049], [8.77, 3.993, 16.693], [1.54, 9.342, 15.227], [5.884, 10.068, 12.909]]}, "run_times": ["melt and quench of 2 cells with the learned potential PET-MAD, 64 runs (163 atoms): 1,989 to 5,285 s each on 4 vCPUs (AMD EPYC, Intel Xeon).", "r²SCAN relaxation, 127 runs (163 atoms): 100 to 832 s each on 16 vCPUs (AMD EPYC, Intel Xeon).", "HSE06 single point, 4 runs (163 atoms): 403 to 799 s each on 16 vCPUs (AMD EPYC, Intel Xeon)."]}